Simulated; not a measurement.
{"formula": "MnNi4", "space_group": "I4/m", "property": "surface energy and work function", "of": {"face": "(1 2 1)", "termination": "MnNi4, with MnNi4 at 2.05 Å beneath it as cut"}, "method": {"name": "r²SCAN on a slab", "program": "dft", "known_error": "In our r²SCAN tests on four faces of Fe and Ni, work functions were 0.25 to 1.0 eV too low, and Fe's mean surface energy matched measurement; other magnets' are untested."}, "notes": ["The slab was started in the crystal's magnetic order, and no other was tried at the face.", "The surface stress is rough: in our test on one face of a metal, it went from 0.8 to 1.9 N/m with the mesh and the thickness.", "The moments are sizes, for each element's outermost atoms, however deep those lie. Each is within a sphere whose radius is about 0.4 of its atom's shortest bond, so a change in that bond at the face changes the value by that alone.", "The cut breaks 33.1 Ni–Ni (2.44 to 2.54 Å) and 22.1 Mn–Ni (2.50 to 2.52 Å) bonds per nm², for the two new faces together.", "The slab is bare and stoichiometric. A learned potential (PET-OMat) chose its cut and starting positions, from which r²SCAN relaxed it. A reconstruction may have been missed, and no other thickness was tried.", "The remaining notes are on the crystal's structure and ground state.", "r²SCAN can give a metal moments that are too large, or that the real one lacks, and can choose the wrong order."], "values": {"surface_energy_J_per_m2": 2.01, "work_function_eV": 4.75, "tensile_surface_stress_averaged_over_directions_N_per_m": 2.0, "outer_atoms_move_out_from_slab_middle_A": {"Ni": -0.06, "Mn": 0.14}, "moment_within_spheres_of_topmost_atoms_μB": {"Ni": 0.8, "Mn": 3.88}, "their_moment_within_spheres_in_the_crystal_μB": {"Ni": 0.78, "Mn": 3.56}}, "structure": {"cell": {"a": 5.593, "c": 3.552}, "sites": [["Mn", "2a", 0, 0, 0], ["Ni", "8h", 0.195, 0.4027, 0]], "relaxed_in": "r²SCAN", "starting_structure": "a calculated one from the Alexandria database", "slab": {"atoms": 25, "thickness_A": 10.2, "surface_cell": {"a": 4.34, "b": 6.63, "gamma": 109.0}}}, "ground_state": {"method": "r²SCAN", "program": "dft", "energy_above_hull_meV_per_atom": 54, "magnetic_order": "ferromagnetic"}, "run_times": {"this_property": ["The learned potential PET-OMat, first guess at the structure, which DFT may not use (5 atoms): 10 s on 4 vCPUs (AMD EPYC).", "The learned potential PET-OMat, screening and relaxations of candidate slabs, 3 runs (at most 96 atoms): from 19 s (1 face) to 67 s (15 faces) on 16 vCPUs, summing to 1.9 min.", "r²SCAN relaxation in a fixed cell, 2 runs (spin-polarised, cell with vacuum, 4 steps): 54 s (25 atoms, 54 k-points) and 56 s (15 atoms, 121 k-points) on 16 vCPUs (AMD EPYC).", "r²SCAN single point (25 atoms, 117 k-points, spin-polarised, cell with vacuum): 84 s on 16 vCPUs (AMD EPYC).", "r²SCAN single point, 4 runs (spin-polarised): from 3.6 min (5 atoms, 4,352 k-points) to 7.0 min (15 atoms, 256 k-points, cell with vacuum) on 4 vCPUs (Intel Xeon), summing to 19 min.", "r²SCAN relaxation in a fixed cell, 4 runs (spin-polarised, cell with vacuum): from 82 s (30 atoms, 55 k-points, 4 steps) to 6.9 min (30 atoms, 54 k-points, 5 steps) on 16 vCPUs, summing to 14 min.", "r²SCAN single point, 6 runs (spin-polarised): from 56 s (30 atoms, 112 k-points, cell with vacuum) to 5.4 min (30 atoms, 117 k-points, cell with vacuum) on 16 vCPUs, summing to 16 min.", "r²SCAN single point (20 atoms, 169 k-points, spin-polarised, cell with vacuum): 9 s on one H100 GPU.", "Together these used 11 vCPU-hours and 9 s of an H100.", "These runs were for 6 cuts of its faces together."]}}